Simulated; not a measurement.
{"formula": "CsIn2MoF8", "space_group": "P-1", "property": "refractive index and optical absorption", "method": {"name": "r²SCAN+U by independent particles, moved to HSE06's gap, without excitons, local fields, phonons or spin–orbit coupling", "program": "dft", "known_error": "We have no test on magnets, and in our tests on 54 other crystals with direct gaps over 1.2 eV, it missed the refractive index measured below the gap by 3% on average."}, "notes": ["In a magnet one shift for all transitions is crude, and those within an ion's own shell, which colour many such crystals, are missing.", "Spin–orbit coupling, which is left out, may change the gap and this spectrum.", "The onsets share the error of HSE06's gap. In our one test on a magnet of a 4d or 5d metal HSE06's gap was about 2 eV wider than the measured one, and in 44 magnetic insulators of 3d metals it missed by 0.7 eV on average.", "The remaining notes are on the crystal's structure and ground state.", "The gap in r²SCAN+U may be too narrow, but a U on Mo or W can also open a gap in a crystal that is really a metal.", "r²SCAN+U can choose the wrong magnetic order, or give one to a crystal that really has none."], "caution": "The crystal's structure or ground state is in some doubt; see the notes after the results.", "structure": {"cell": {"a": 5.104, "b": 5.831, "c": 8.388, "alpha": 80.48, "beta": 86.92, "gamma": 77.93}, "sites": [["Cs", "1a", 0, 0, 0], ["In", "2i", 0.4145, 0.3998, 0.6448], ["Mo", "1b", 0, 0, 0.5], ["F", "2i", 0.0662, 0.2546, 0.6324], ["F", "2i", 0.1358, 0.7305, 0.688], ["F", "2i", 0.3574, 0.9648, 0.3712], ["F", "2i", 0.4424, 0.2984, 0.8813]], "relaxed_in": "r²SCAN+U (U = 2.7 eV on Mo)", "starting_structure": "a calculated one from the Alexandria database"}, "values": {"refractive_index_at_long_wavelengths": 1.59, "electronic_permittivity": 2.54, "refractive_index_at_589_nm": 1.63, "refractive_index_at_589_nm_by_polarisation": {"at 41° from a": 1.57, "at 51° from b": 1.59, "at 28° from c": 1.71}, "birefringence_at_long_wavelengths": 0.111, "birefringence_at_589_nm": 0.137, "abbe_number": 24, "onset_of_direct_absorption_at_1_per_μm_eV": 3.81, "onset_above_band_gap_eV": 0.24, "onset_of_direct_absorption_at_10_per_μm_eV": 4.52, "direct_absorption_at_589_nm_per_μm": 0, "efficiency_of_an_ideal_solar_cell_0.5_μm_thick_by_direct_absorption_percent": 0.5}, "ground_state": {"method": "r²SCAN+U", "program": "dft", "energy_above_hull_meV_per_atom": 64, "magnetic_order": "antiferromagnetic"}, "notes_on_the_results": {"notes": ["Every transition is moved up by 0.03 eV, which makes the least direct gap 3.57 eV, as in HSE06. That is also its band gap.", "The transition across r²SCAN+U's least direct gap is weak: its Kane energy 2|p|²/m is 0.11 eV, as a mean over polarisations. The first transition at that point whose mean Kane energy is 1 eV or more lies 1.21 eV higher.", "Some polarisation reaches 1 per μm at 3.60 eV, and each has done so by 4.50 eV. But they don't all reach it at once until 4.75 eV.", "Up to 11 eV, the mean ε₂, smoothed by 0.1 eV, has 5 peaks, of which the lowest in energy and the most prominent are 2.0 at 4.9 eV, 1.0 at 5.8 eV, 1.6 at 7.1 eV and 1.9 at 8.7 eV.", "The remaining notes are on the crystal's structure and ground state.", "The lowest calculated mixture of competing phases rests on the fitted energy of Mo, with which that metal's compounds are usually off by 0.1 eV for each of its atoms, and seldom by over 0.3. Alloys and other metal-rich compounds of Mo are left out in r²SCAN+U, and one of them might lower the mixture."]}, "run_times": {"this_property": ["HSE06 single point with band energies (24 atoms, 12 k-points, bands at 4 k-points, spin-polarised): 49 s on 16 vCPUs (Intel Xeon).", "PBEsol+U single point (24 atoms, 8 k-points, spin-polarised): 27 s on 4 vCPUs (Intel Xeon).", "HSE06 single point (24 atoms, 12 k-points, spin-polarised): 21 s on 16 vCPUs (AMD EPYC).", "r²SCAN+U single point with independent-particle optics (24 atoms, 96 k-points, 48-point k-mesh for the optics, 208 bands, k·p interpolation between the k-points, spin-polarised): 98 s on 16 vCPUs (Intel Xeon).", "r²SCAN+U single point with independent-particle optics (24 atoms, 96 k-points, 1 k-point for the optics, 59 empty bands, spin-polarised): 2.8 min on 16 vCPUs (Intel Xeon).", "Together these used 91 vCPU-minutes."]}}